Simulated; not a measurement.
{"formula": "Gd2MgPtO6", "space_group": "P2_1/c", "property": "magnetic ground state among collinear orders", "method": {"name": "r²SCAN", "program": "dft", "known_error": "On compounds whose moments are Gd's in our tests, it told rightly whether a magnet has a net moment or is an antiferromagnet in 74 of 88, and gave a net moment to 14 of the 68 antiferromagnets. Its competing phases and elements may have used any of our builds. Put on one zero, their energies agreed within 0.13 meV per atom in nine of ten, but about one magnetic run in fifty ended in another state."}, "notes": ["The moments are spins alone, and a site's is that within a sphere whose radius is about 0.4 of its atom's shortest bond.", "The values with spin–orbit coupling rest on a further run, with no atom moved and the spins started along c. All the others leave it out.", "The gap in r²SCAN is typically 20 to 30% too narrow, by our tests."], "caution": "Some of these results are doubtful; see the notes after them.", "structure": {"cell": {"a": 5.364, "b": 5.691, "c": 9.364, "beta": 124.59}, "sites": [["Gd", "4e", 0.2689, 0.0691, 0.7494], ["Mg", "2a", 0, 0, 0], ["Pt", "2d", 0.5, 0, 0.5], ["O", "4e", 0.141, 0.0392, 0.2521], ["O", "4e", 0.249, 0.6956, 0.0553], ["O", "4e", 0.3684, 0.1997, 0.0565]], "relaxed_in": "r²SCAN", "starting_structure": "a calculated one from the Materials Project"}, "values": {"magnetic_order": "antiferromagnetic", "kind_of_order_is_decided_in_this_method": true, "net_moment_μB_per_formula_unit": 0.0, "site_moments_μB": {"Gd": [6.85, -6.85]}, "with_spin_orbit": {"sizes_of_spin_moments_μB": {"Gd": 6.82}}, "without_it_on_the_same_k_points": {"sizes_of_spin_moments_μB": {"Gd": 6.85}}, "list_of_orders": [{"order": "the ground state's order (spins opposed in all of the Gd–Gd pairs at 3.77 Å, all at 3.93 Å, all at 3.95 Å, none at 5.11 Å and none at 5.14 Å)", "energy_meV_per_magnetic_atom": -1.4}, {"order": "spins opposed in all of the Gd–Gd pairs at 3.77 Å, none at 3.93 Å, none at 3.95 Å, all at 5.11 Å and all at 5.14 Å", "energy_meV_per_magnetic_atom": -0.9}, {"order": "spins opposed in half of the Gd–Gd pairs at 3.77 Å, all at 3.93 Å, all at 3.95 Å, half at 5.11 Å and half at 5.14 Å", "energy_meV_per_magnetic_atom": -0.9}, {"order": "spins opposed in all of the Gd–Gd pairs at 3.77 Å, all at 3.93 Å, none at 3.95 Å, all at 5.11 Å and none at 5.14 Å", "energy_meV_per_magnetic_atom": -0.9}, {"order": "parallel spins", "energy_meV_per_magnetic_atom": 0}]}, "ground_state": {"method": "r²SCAN", "program": "dft", "energy_above_hull_meV_per_atom": 0}, "notes_on_the_results": {"notes": ["By their coarse meshes of k-points, the list's energies can be several meV off.", "Spins are opposed in all of the Gd–Gd pairs at 3.77 Å and in all at 3.93 Å. The spins form alternating (100) layers, 2.0 to 2.4 Å apart. The pairs that O bridges at over 140° are Gd–O–Gd at 5.11 Å (155°) and 5.14 Å (156°), all parallel.", "This is the lowest state found from 14 collinear starts. The list's distances and energies, per Gd, are from rougher runs with fewer k-points, on the structure relaxed from parallel spins. With the full k-points, and relaxed only where that promised a gain, this state lies 1.4 meV per Gd below parallel spins. Relaxing this order promised next to no gain, so its structure is the one to which the parallel start relaxed. The list leaves out further states, from −0.9 up."]}}